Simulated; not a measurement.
{"formula": "MgRhSi3", "space_group": "Imm2", "property": "relaxed structure and formation energy", "method": {"name": "r²SCAN", "program": "dft", "known_error": "On alloys and other crystals with few anions or none in our tests, it missed measured formation enthalpies by 0.05 eV per atom and volumes by 1.5% on average. Its competing phases and elements may have used any of our builds. Put on one zero, their energies agreed within 0.13 meV per atom in nine of ten, but about one magnetic run in fifty ended in another state."}, "notes": ["A learned potential took the relaxation's first steps, and DFT finished it. No distortion of lower symmetry was looked for, except any that an order of spins or orbitals brings, so the crystal may be unstable against one.", "The hull is built from a list of measured and predicted phases of these elements, in the same method. Most of those were relaxed by a learned potential and then loosely by DFT, which in a few left the potential's cell as it was.", "In our tests the cohesive energies of 22 transition metals missed by 0.4 eV per atom on average, and a compound carries its elements' errors in proportion.", "The states at the Fermi level are averaged over about 0.1 eV.", "A label such as Si1 counts that element's sites, in the structure's order.", "The formation energy is relative to hcp Mg, fcc Rh and diamond Si.", "Our list of phases has no other structure of this formula, so none was compared."], "values": {"formation_energy_eV_per_atom": -0.327, "energy_above_hull_meV_per_atom": 120, "cohesive_energy_eV_per_atom": 4.56, "band_gap_eV": 0.0, "states_at_fermi_level_per_eV_per_atom": 0.23, "unenhanced_sommerfeld_coefficient_mJ_per_K2_per_mol_of_atoms": 0.54, "density_g_per_cm3": 4.47, "volume_Å3_per_atom": 15.7, "magnetic_order": "none", "dimensions_of_bonding": 3, "is_polar": true, "nearest_neighbours_Å": {"Rh–Si": 2.37, "Mg–Rh": 2.89}, "neighbours": {"Mg": "4 Rh at 2.89 Å and 10 Si at 2.96 to 3.37 Å [2 more Si at 3.66 Å]", "Rh": "5 Si (2 at 2.37, 1 at 2.39 and 2 at 2.42 Å) and 4 Mg at 2.89 Å", "Si1": "1 Rh at 2.39 Å, 4 Si (2 at 2.46 and 2 at 2.50 Å) and 4 Mg at 3.03 Å", "Si2": "2 Rh at 2.42 Å, 6 Si (2 at 2.46 and 4 at 2.71 Å) and 2 Mg at 2.96 Å", "Si3": "2 Rh at 2.37 Å, 6 Si (2 at 2.50 and 4 at 2.71 Å) and 4 Mg (2 at 3.25 and 2 at 3.37 Å)"}, "shortest_distances_of_other_pairs_Å": {"Mg–Mg": 3.6, "Rh–Rh": 3.6}, "lowest_mixture_of_other_formulas": [{"formula": "MgRhSi", "space_group": "Pnma", "share_of_atoms": 0.6, "formation_energy_eV_per_atom": -0.745, "structure_is_from": "OQMD"}, {"formula": "Si", "share_of_atoms": 0.4}], "energy_above_that_mixture_meV_per_atom": 120}, "structure": {"cell": {"a": 3.596, "b": 4.042, "c": 10.801}, "sites": [["Mg", "2a", 0, 0, 0], ["Rh", "2a", 0, 0, 0.4061], ["Si", "2a", 0, 0, 0.627], ["Si", "2b", 0, 0.5, 0.2824], ["Si", "2b", 0, 0.5, 0.7638]], "relaxed_in": "r²SCAN", "before_relaxation": {"source": "a calculated one from the Alexandria database", "space_group": "Imm2", "cell": {"a": 3.621, "b": 4.037, "c": 10.941}, "sites": [["Mg", "2a", 0, 0, 0], ["Rh", "2a", 0, 0, 0.408], ["Si", "2a", 0, 0, 0.6279], ["Si", "2b", 0, 0.5, 0.2818], ["Si", "2b", 0, 0.5, 0.7651]]}}, "notes_on_the_results": {"notes": ["No moments survive from a start with parallel spins."]}, "run_times": {"relaxation_and_ground_state": ["The learned potential PET-MAD, first guess at the structure, which DFT may not use (5 atoms): 15 s on 4 vCPUs (AMD EPYC).", "r²SCAN single point, 4 runs (5 atoms): from 8 s (400 k-points, light settings) to 20 s (1,125 k-points) on 4 vCPUs (Intel Xeon), summing to 52 s.", "r²SCAN relaxation (5 atoms, 480 k-points, 7 steps): 21 s on 4 vCPUs (Intel Xeon).", "r²SCAN relaxation (5 atoms, 1,125 k-points, 7 steps): 14 s on 16 vCPUs (Intel Xeon).", "r²SCAN single point with band energies (5 atoms, 540 k-points, bands at 408 k-points): 23 s on 4 vCPUs (Intel Xeon).", "Together these used 11 vCPU-minutes."]}}